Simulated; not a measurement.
{"formula": "Sc2BrCl3", "space_group": "C2/m", "property": "Bader charges", "method": {"name": "r²SCAN+rVV10, with Bader's analysis of the density", "program": "our DFT code", "known_error": "In our tests on over 100 crystals, our DFT code's and VASP's mean charges of an element differed by 0.01 e in the median, and by about 0.3 e at most, in perchlorates, where our DFT code's match a calculation with all the electrons."}, "notes": ["Sites are numbered by element in the order of the structure's list, and are given only where an element's atoms differ by 0.05 e or more.", "A Bader charge is not an oxidation state: in a salt it's usually smaller, and in an alloy it also counts how the atoms share the space.", "Our own script averages the atoms' charges, and gives any maximum of the density on a bond between two like atoms of a non-metal or metalloid to those atoms.", "The remaining notes are on the crystal's structure and ground state.", "Without a U, the gap in r²SCAN+rVV10 of a compound with moments on an open d shell can be several times too narrow.", "r²SCAN+rVV10 can choose the wrong magnetic order, or give one to a crystal that really has none."], "caution": "The crystal's structure or ground state is in some doubt; see the notes after the results.", "values": {"mean_charges_e": {"Sc": 1.58, "Br": -0.72, "Cl": -0.81}, "charges_of_unlike_sites_e": {"Cl1": -0.83, "Cl2": -0.83, "Cl3": -0.78}, "mean_basin_volumes_Å3": {"Sc": 11.7, "Br": 32.4, "Cl": 28.7}}, "structure": {"cell": {"a": 14.192, "b": 3.593, "c": 12.468, "beta": 116.68}, "sites": [["Sc", "4i", 0.2504, 0, 0.3949], ["Sc", "4i", 0.2534, 0, 0.8953], ["Br", "4i", 0.3762, 0, 0.7712], ["Cl", "4i", 0.114, 0, 0.9725], ["Cl", "4i", 0.1141, 0, 0.4789], ["Cl", "4i", 0.3554, 0, 0.2621]], "relaxed_in": "r²SCAN+rVV10", "starting_structure": "a calculated one from the Alexandria database"}, "ground_state": {"method": "r²SCAN+rVV10", "program": "our DFT code", "energy_above_hull_meV_per_atom": 31, "magnetic_order": "antiferromagnetic"}, "notes_on_the_results": {"notes": ["The remaining notes are on the crystal's structure and ground state.", "Started from a learned potential's guess instead, DFT relaxes the crystal into another form, with space group C2/m and 23.82 Å³ per atom, which is 9 meV per atom lower, and which the energy above the hull doesn't count."]}, "run_times": {"this_property": ["Our DFT code, r²SCAN+rVV10 single point with Bader charges (24 atoms, 80 k-points, spin-polarised): 46 s on 16 vCPUs (Intel Xeon)."]}}